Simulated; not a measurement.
{"formula": "RhPd2Ga3", "space_group": "P4/mmm", "property": "orbital make-up of the electronic states", "method": {"name": "r²SCAN, with Löwdin's projections of the states", "program": "our DFT code", "known_error": "In our tests on 61 crystals, our DFT code and VASP agreed within 0.05 eV on a centre and 1 point on a share nine times in ten, but another choice of orbitals often changes a share by 10 to 60% of itself, and typically moves a centre by 0.1 eV, or by 0.3 for an early metal's d and 0.7 for a metal's p."}, "notes": ["Our DFT code projects the states on free atoms' orbitals, made orthogonal by Löwdin's method, and our own script averages over energy, so counts and shares are approximate.", "A shell's centre is the mean energy of the middle 80% of its filled states, over all its element's atoms, and its marks are the means around their 10% and 90% points. Its count includes its share of the bonds, so a formally empty shell has one too.", "Energies are from the Fermi level, and states are counted down to −12 eV, or −17 for Ga 4s and Ga 4p. A shell may have gaps between its marks, so its centre is a mean and needn't be a level. Weight in a distant band can pull a mark far out, and the centre too.", "Densities of states are of both spins, and are converged to about 5%, except beside narrow peaks and in dips. Those at the Fermi level are averaged over about 0.1 eV, so beside a steep edge they take in its tail.", "The rest of the states lies in shells that aren't named, such as most elements' outer s, or in no orbital, as between the atoms. Most metals' empty p shells aren't projected on, so their neighbours' counts and shares take in part of that weight."], "structure": {"cell": {"a": 2.97, "c": 9.682}, "sites": [["Rh", "1a", 0, 0, 0], ["Pd", "2g", 0, 0, 0.3275], ["Ga", "1d", 0.5, 0.5, 0.5], ["Ga", "2h", 0.5, 0.5, 0.16]], "relaxed_in": "r²SCAN", "starting_structure": "a calculated one from the Alexandria database"}, "values": {"filled_shells": {"Rh 4d": {"electrons_per_atom": 8.4, "centre_eV": -3.12, "lower_mark_eV": -5.6, "upper_mark_eV": -1.5}, "Pd 4d": {"electrons_per_atom": 9.3, "centre_eV": -3.77, "lower_mark_eV": -5.8, "upper_mark_eV": -2.0}, "Ga 4s": {"electrons_per_atom": 1.0, "centre_eV": -7.74, "lower_mark_eV": -10.1, "upper_mark_eV": -2.3}, "Ga 4p": {"electrons_per_atom": 2.1, "centre_eV": -4.56, "lower_mark_eV": -8.7, "upper_mark_eV": -1.0}}, "states_at_the_fermi_level_per_eV_per_atom": 0.34, "mean_states_per_eV_per_atom_in_ranges_from_the_fermi_level": {"−1.5 to 0 eV": 0.35, "−0.3 to 0 eV": 0.37, "0 to 0.3 eV": 0.39, "0 to 1.5 eV": 0.33}, "shares_at_the_fermi_level_percent": {"Ga 4p": 32, "Pd 4d": 23, "Ga 4s": 20, "Rh 4d": 18, "the rest": 6}, "states_at_the_fermi_level_per_eV_per_atom_of_its_element": {"Rh 4d": 0.38, "Pd 4d": 0.24, "Ga 4s": 0.14, "Ga 4p": 0.22}}, "ground_state": {"method": "r²SCAN", "program": "our DFT code", "energy_above_hull_meV_per_atom": 77, "magnetic_order": "none"}, "notes_on_the_results": {"notes": ["Within 1.5 eV of the Fermi level the density of states, per eV and atom and averaged over about 0.1 eV, is highest (0.48) at +0.30 eV. Within 1.5 eV of the Fermi level it is lowest (0.25) at the upper end of that range."]}, "run_times": {"this_property": ["Our DFT code, r²SCAN single point with density of states (6 atoms, 576 k-points, 3,388-point k-mesh for the density of states): 29 s on 4 vCPUs (AMD EPYC)."]}}